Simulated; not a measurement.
{"material": "amorphous C₆₀H₄₀ at 2.391 g/cm³", "family": "covalent amorphous films", "design": {"base": "C", "second": "H", "second_percent": 40, "third": null, "third_percent": 0, "fourth": null, "fourth_percent": 0, "packing": 95}, "nominal_atomic_percent": {"C": 60.0, "H": 40.0}, "method": "Learned potentials (NEPs) cooled 6 melts of about 140 atoms (starting temperature 4000 K) at 8.8 to 140 K/ps, at the design's density. Of several coolings of each, the amorphous one of lowest energy was annealed by the learned potential PET-MAD. The amorphous ones were 6 from NEP89. r²SCAN+rVV10 then relaxed each glass's atoms at 0 K. Springs hindered gas molecules from forming while it was hot, and where there is Si they also hinder any O from bonding to C or H. The density is an input. So fast a quench leaves far more dangling bonds than a real film has, and the composition may really crystallise or unmix. VASP then calculated the cells in r²SCAN+rVV10 at one k-point, without spin. A cell counts as relaxed if no force is over 0.15 eV/Å. A learned potential proposes how the ions follow a strain or a field, and directions in which it slides are pinned. That can leave one cell's modulus a fifth too high. The moduli are Voigt's averages, an upper bound. Neighbours are counted within 0.4 Å of the sum of their covalent radii but not across four-membered rings, and their means are over the atoms other than hydrogen. The mean bond length averages each kind of bond's median, and leaves out bonds to hydrogen. The formation energy is from the elements' crystals and molecules, whose runs had their own cutoff and k-meshes, with no correction. The electrons' responses are plain r²SCAN's. The spectrum is of independent electrons on a finer mesh, with the empty bands raised by HSE06's shift. The index is at 633 nm, from ε∞ in a finite field, with that spectrum's dispersion. A defect's absorption can pull a cell's index below √ε∞.", "check_against_measurements": {"summary": "Against measurements on deposited films, at their measured densities, this method's mean error, and its root-mean-square error in a change, were: Young's modulus 15% high and 31% (9 cases, and 4 with no value); index 31% high and 76% (10 cases, and 7 with no value); dielectric constant κ 4% low and 23% (13 cases, and 1 with no value). Over amorphous materials of all sorts, they were 1% high and 2% for 50 bond lengths, and 1% high and 13% for 53 coordination numbers. The index did no better than predicting no change. No formation energy or thermal conductivity was compared.", "properties": {"Young's modulus": {"bar": "missed, with an error in a change of 31%, against a bar of 22% and 143% for predicting no change", "least_change_taken_as_resolved": "37%"}, "dielectric constant κ": {"bar": "missed, with an error in a change of 23%, against a bar of 15% and 40% for predicting no change", "least_change_taken_as_resolved": "27%"}, "mean bond length": {"bar": "missed, with an error in a change of 2.7% among films, against a bar of 2% and 22% for predicting no change", "least_change_taken_as_resolved": "4%"}, "mean coordination number": {"bar": "missed, with an error in a change of 13% (15% among films), against a bar of 10% and 69% for predicting no change", "least_change_taken_as_resolved": "17%"}}, "failed": {"refractive index": "an error in a change of 76%, against a bar of 3.5% and 18% for predicting no change"}}, "density_g_per_cm3": {"mean": 2.391, "standard_error": 0.0, "cells": 6}, "youngs_modulus_gpa": {"mean": 343.986, "standard_error": 7.414, "cells": 6}, "mean_coordination": {"mean": 3.667, "standard_error": 0.016, "cells": 6}, "mean_bond_length_angstrom": {"mean": 1.496, "standard_error": 0.003, "cells": 6}, "formation_energy_ev_per_atom": {"mean": 0.24, "standard_error": 0.005, "cells": 6}, "pressure_gpa": {"mean": 23.081, "standard_error": 1.051, "cells": 6}, "reuss_lower_bound_on_youngs_modulus_gpa": 324.807, "neighbours": {"C": {"C": {"number": 3.0, "median_distance_angstrom": 1.496}, "H": {"number": 0.667, "median_distance_angstrom": 1.08}}, "H": {"C": {"number": 1.0, "median_distance_angstrom": 1.08}}}, "notes_on_the_results": {"remarks": ["Cell 2 gave no response to a field. Its gap in r²SCAN is under 0.25 eV, which is too narrow for a finite field.", "Cell 3 gave no response to a field. Its gap in r²SCAN is under 0.25 eV, which is too narrow for a finite field.", "Cell 4 gave no response to a field. Its gap in r²SCAN is under 0.25 eV, which is too narrow for a finite field.", "HSE06's highest filled and lowest empty levels at Γ, which may be a defect's, lie 2.25, 0.51, 0.27, 0.61 eV apart in the cells. It puts the six levels on each side of the gap 0.75 eV further apart, on average, than r²SCAN does."]}, "run_times": ["melt and quenches on learned NEPs in LAMMPS, and an anneal on PET-MAD-S 1.6, 6 runs (140 atoms): 7,006 to 9,733 s each on 4 vCPUs (AMD EPYC).", "r²SCAN+rVV10 relaxation in VASP, 6 runs (140 atoms): 397 to 956 s each on 16 vCPUs (AMD EPYC, Intel Xeon).", "r²SCAN response to a field in VASP (140 atoms): 949 s on 16 vCPUs (AMD EPYC).", "r²SCAN+rVV10 force constants in VASP (140 atoms): 377 s on 16 vCPUs (AMD EPYC).", "r²SCAN+rVV10 elastic constants in VASP, 6 runs (140 atoms): 523 to 1,355 s each on 16 vCPUs (AMD EPYC, Intel Xeon).", "HSE06 levels in VASP, 4 runs (140 atoms): 63 to 524 s each on 16 vCPUs (AMD EPYC, Intel Xeon).", "r²SCAN optical spectrum in VASP, 4 runs (140 atoms): 354 to 544 s each on 16 vCPUs (AMD EPYC).", "r²SCAN response to a field in VASP, with no result, 3 runs: 41 to 69 s each on 16 vCPUs (AMD EPYC, Intel Xeon)."]}